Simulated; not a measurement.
{"step": "Ni(PF3)* → Ni* + PF3*", "covered_by": "Si*, 16 in the cell, or 15.3 a nm²", "face": "δ-Ni₂Si(100)", "about": "Part of a network of reactions for the thermal atomic layer deposition of Ni2Si on itself. The slab was cut from the crystal at rev-vdW-DF2's lattice (a = 5.016, b = 3.715, c = 7.040 Å), and is 6.9 Å thick, with its lowest 44% of atoms held and Ni outermost. In rev-vdW-DF2 it had the lowest surface energy, by only 1 to 3%, of 57 endings of 9 low-index faces that aren't polar, each in its smallest cell, at chemical potentials midway between those of the film's equilibria with its two neighbouring solids. In rev-vdW-DF2's tests of this slab with Cl, CO and an adatom, a finer k-mesh than the energies' moved an energy of adsorption by up to 0.007 eV (0.5%), a wider cell (where the site was the same) by 0.009 eV (0.7%), and more held layers by 0.07 eV (5.0%), where the percentages are of those energies' mean size. The film is taken to be this form of the crystal, though it may grow in another, or be amorphous.", "method": "Plane-wave PAW DFT in our DFT code. rev-vdW-DF2 made the structures and vibrations, from starts that learned potentials proposed, and r²SCAN+rVV10, optB88-vdW and RPBE are single points on those structures. optB88-vdW is close kin to rev-vdW-DF2, so their agreement shows little. RPBE has no dispersion, so it binds large fragments too weakly, to the slab and to each other. A star marks what is adsorbed. Energies are electronic, with no zero-point energy unless they say so. PET-MAD ran with D3 dispersion. The slab is Ni48Si24, with its lowest 32 atoms held, in a cell of 1.05 nm² by 25 Å, with a dipole correction. Its k-mesh is 2×2 shifted for structures and 3×3 for energies, which are extrapolated from a Gaussian smearing of 0.2 eV. Each energy had a search for lower electronic states. rev-vdW-DF2's also tested for a magnet, and the other methods have spin only where it found one. In a bond or a structure the slab's atoms are marked (s) and the layer's (l), and z is from the slab's highest atom under the layer alone. Atoms count as bonded within 1.22 times the sum of their covalent radii plus 0.1 Å, and hollows of different stacking aren't told apart. Wavenumbers are with the slab held still, so by the reduced mass the stretch of a bond to one of its atoms is too low, by up to about half where that atom is much the lighter. The layer is held still too, so the stretch of a heavy atom's bond to one of its light atoms can be several times too low. The layer serves as the surface. Its atoms stay near their places in the lowest arrangement found in which all touch the slab, and none of the slab's moves by over about 1.8 Å. Each energy is taken against that layer alone. Whatever the equation names is added to the whole layer. Whether such a layer would form, or last at a process's temperature, isn't tested here. Each reactant and product is at its lowest found, in a cell of its own with the whole layer.", "the_layer_alone_in_rev-vdW-DF2": {"copies_by_their_bonds": {"Si to 3 Ni and 2 Si": 5, "Si to 1 Ni": 4, "Si to 2 Ni": 3, "Si to 2 Ni and 1 Si": 2, "Si to 3 Ni and 3 Si": 1, "Si to 3 Ni": 1}, "contacts_of_bonding_length_between_copies": {"Si–Si": 23}}, "search": "The learned potential PET-MAD began 18 scans and 40 guesses with the bonds half made, and refined the lowest. DFT tried 3 of its lowest paths, and a lower one may exist. Moves between sites are taken to be faster than the step.", "known_errors": ["Against 15 barriers of small molecules on Ru, Rh, Ir and NiAl, derived from measurements (three are those of functionals that match molecular beams, one of them RPBE), the mean absolute error was 0.41 eV (46% of the mean size) in rev-vdW-DF2, 0.50 (55%) in r²SCAN+rVV10, 0.35 (39%) in optB88-vdW and 0.16 (18%) in RPBE. On average rev-vdW-DF2 put the 7 from the gas 0.56 eV (77%) too low, the 5 splittings on the surface 0.29 eV (31%) too low and the 3 recombinations 0.28 eV (22%) too high. In rev-vdW-DF2, 29 differences between them of over 0.2 eV (0.87 on average) were 58% off, and 86% had the right sign. So rev-vdW-DF2 missed our pass mark (0.2 eV and 25%, with differences under 50% off and 85% right in sign). RPBE met it. Trends between faces are barely tested. No measured case had a halogen, a precursor or a large ligand, or was on Mo or a silicide.", "In all 26 whole reactions that were checked against tabulated enthalpies (of metal halides, carbonyls and RuO₄), all four methods put the way from the gaseous precursor to the film too far uphill, by a mean 1.6 to 1.9 eV a molecule (47% to 57% of the mean size). Their spread doesn't show this error, and how it's shared among the steps is unknown.", "That check is of clean faces. Among spectators only two values were checked, water's binding among O on Ru and CO's barrier to burning among O on Rh (with 0.44 of a layer, against the measured 0.5), and the mean absolute error was 0.18 eV (20% of the mean size) in rev-vdW-DF2, 0.33 (37%) in r²SCAN+rVV10, 0.18 (21%) in optB88-vdW and 0.27 (30%) in RPBE. These are too few for a pass.", "A lower arrangement may exist. A fragment that is no step's reactant has seldom had such a start.", "Of 161 random states and tops on covered faces, a search twice as long from another seed found one lower by over 0.1 eV for 29 (18%), by 1.12 eV at most, and only a higher one for 25. It found one for 1 of the 2 that had none.", "In 14 random cases with no spin in the narrower cells, VASP's r²SCAN+rVV10 gave the saddles' heights over their two ends within 0.008 eV of this program's on average (1.0% of their mean size), and 0.04 eV at worst."], "outcome": "The top is a saddle that was converged on DFT's forces, with a negative curvature along its mode. DFT relaxations from its two sides gave the structures before and after it. Those could stop at 0.05 eV/Å, so either may be a shelf and no true minimum.", "top_above_the_reactants_eV": {"covered": {"rev-vdW-DF2": 1.07, "r²SCAN+rVV10": 1.22, "optB88-vdW": 1.19, "RPBE": 1.16, "range": "0.15 eV, 13% of their mean size (0.15 eV without RPBE)"}, "clean": {"rev-vdW-DF2": 0.66, "r²SCAN+rVV10": 0.66, "optB88-vdW": 0.73, "RPBE": 0.79}}, "top_above_the_products_eV": {"covered": {"rev-vdW-DF2": 0.28, "r²SCAN+rVV10": 0.22, "optB88-vdW": 0.32, "RPBE": 0.29, "range": "0.10 eV, 36% of their mean size (0.10 eV without RPBE)"}, "clean": {"rev-vdW-DF2": 0.66, "r²SCAN+rVV10": 0.66, "optB88-vdW": 0.73, "RPBE": 0.79}}, "reaction_energy_eV": {"covered": {"rev-vdW-DF2": 0.79, "r²SCAN+rVV10": 1.0, "optB88-vdW": 0.87, "RPBE": 0.87, "range": "0.21 eV, 24% of their mean size (0.21 eV without RPBE)", "signs": "agree"}, "clean": {"rev-vdW-DF2": 0.0, "r²SCAN+rVV10": 0.0, "optB88-vdW": 0.0, "RPBE": 0.0}}, "rise_of_the_top_from_the_clean_face_eV": {"rev-vdW-DF2": 0.41, "r²SCAN+rVV10": 0.52, "optB88-vdW": 0.47, "RPBE": 0.4, "range": "0.12 eV, 27% of their mean size (0.11 eV without RPBE)", "signs": "agree"}, "rates": {"about": "By transition-state theory, at kT/h over the highest in free energy of the top and the two sides, with no tunnelling, diffusion or count of equivalent paths. Where two fragments meet, a constant is per site, and is to be multiplied by both coverages. The adsorbate's atoms vibrate harmonically on a rigid slab, with imaginary modes and those under 50 cm⁻¹ raised to that, which understates the entropy of what is loosely bound. They leave out the layer's own vibrations and the entropy of its arrangements.", "°C": [200, 300, 400], "forward": {"rev-vdW-DF2_zero_point_change_to_the_top_eV": -0.05, "rev-vdW-DF2_prefactor_over_the_top_at_300_°C_per_s": "3.9e+13", "log10_rate_constant_per_s": {"rev-vdW-DF2": [2.7, 4.6, 6.0], "r²SCAN+rVV10": [1.1, 3.3, 4.9], "optB88-vdW": [1.4, 3.6, 5.1], "RPBE": [1.7, 3.8, 5.3], "range": [1.6, 1.3, 1.1], "range_without_RPBE": [1.6, 1.3, 1.1]}}, "backward": {"rev-vdW-DF2_zero_point_change_to_the_top_eV": -0.01, "rev-vdW-DF2_prefactor_over_the_top_at_300_°C_per_s": "1.3e+12", "log10_rate_constant_per_s": {"rev-vdW-DF2": [9.2, 9.7, 10.1], "r²SCAN+rVV10": [9.9, 10.3, 10.5], "optB88-vdW": [8.8, 9.4, 9.8], "RPBE": [9.1, 9.7, 10.0], "range": [1.1, 0.9, 0.7], "range_without_RPBE": [1.1, 0.9, 0.7]}}}, "in_rev-vdW-DF2": {"apart": {"Ni(PF3)*": "Ni to 4 Si", "Ni*": "Ni to 3 Ni and 6 Si", "PF3*": "no bond to the slab"}, "along_the_path": {"before": {"eV_against_the_top_on_the_structures_mesh": -0.64, "parting_Ni1–P3_Å": 2.08, "bonded": "Ni to 1 Ni and 3 Si"}, "top": {"eV_against_the_top_on_the_structures_mesh": 0.0, "parting_Ni1–P3_Å": 2.75, "bonded": "Ni to 2 Ni and 6 Si"}, "after": {"eV_against_the_top_on_the_structures_mesh": -0.22, "parting_Ni1–P3_Å": 3.95, "bonded": "Ni to 3 Ni and 6 Si"}}, "at_the_top": {"bonds_to_the_slab_Å": {"Ni1–Si(l)": [2.31, 2.32, 2.35, 2.67, 2.78], "Ni1–Si(s)": [2.46], "Ni1–Ni(s)": [2.62, 2.62]}, "own_bonds_Å": {"Ni1–P3": 2.75, "F2–P3": 1.59, "P3–F4": 1.6, "P3–F5": 1.59}, "bader_charge_e": -0.29, "bader_charges_e": {"Ni1": -0.21, "F2": -0.8, "P3": 2.31, "F4": -0.8, "F5": -0.79}, "work_function_eV": {"the_layer_alone": 4.84, "with_it": 5.01}, "wavenumbers_cm-1": "96i 22 23 40 66 98 118 156 193 314 326 442 771 781 785", "structure_Å": "Ni1 0.00 0.00 1.47; F2 1.99 0.50 4.51; P3 0.45 0.58 4.12; F4 0.32 2.17 4.13; F5 -0.16 0.32 5.57; Si(s) 0.15 -0.28 -0.97; Ni(s) -0.25 1.98 -0.23; Ni(s) -2.20 -0.05 0.05; Si(l) 1.79 1.22 0.65; Si(l) -1.60 -2.11 1.10; Si(l) 1.97 -1.21 1.65; Si(l) -2.55 -0.36 2.52; Si(l) -1.66 1.66 1.59"}}, "notes": ["PF3* is bound differently on the clean face (P to 1 Ni), so the two faces' values are of unlike states.", "On the clean face, the Ni–P distance is already 3.00 Å in the minimum before the saddle, which is past what counts as a bond."], "run_times": ["a search for a fragment's layers with the learned potential PET-MAD (97 atoms): 3,870 s on 16 vCPUs (AMD EPYC).", "anneals by molecular dynamics, and relaxations with a learned potential, and not DFT (88 atoms): 92 s on one shared H100.", "relaxations with a learned potential, and not DFT (88 atoms): 1 s on one shared H100.", "rev-vdW-DF2 relaxation of a slab in our DFT code, 4 runs (88 atoms): 44 to 94 s each on 16 vCPUs (AMD EPYC).", "rev-vdW-DF2 single point on a slab in our DFT code, with a search for lower electronic states, 4 runs (88 to 93 atoms): 24 to 1,283 s each on 16 vCPUs (AMD EPYC, Intel Xeon).", "a search for a fragment's poses with the learned potential PET-MAD (93 atoms): 1,087 s on 16 vCPUs (AMD EPYC).", "a search for a step's saddles with the learned potential PET-MAD (93 atoms): 1,493 s on 16 vCPUs (AMD EPYC).", "rev-vdW-DF2 search for a saddle and its ends in our DFT code, with the learned potential PET-MAD choosing the steps (93 atoms): 2,410 s on 16 vCPUs (AMD EPYC).", "r²SCAN+rVV10 single point on a slab in our DFT code, with a search for lower electronic states, 2 runs (88 to 93 atoms): 122 to 180 s each on 16 vCPUs (AMD EPYC).", "optB88-vdW single point on a slab in our DFT code, with a search for lower electronic states, 2 runs (88 to 93 atoms): 46 to 58 s each on 16 vCPUs (AMD EPYC).", "RPBE single point on a slab in our DFT code, with a search for lower electronic states, 2 runs (88 to 93 atoms): 42 to 60 s each on 16 vCPUs (AMD EPYC, Intel Xeon).", "rev-vdW-DF2 force constants of an adsorbate by finite differences in our DFT code (93 atoms): 711 s on 16 vCPUs (Intel Xeon)."]}